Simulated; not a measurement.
{"formula": "BaTe5", "space_group": "Cmmm", "property": "plasma frequency and Fermi velocity", "method": {"name": "r²SCAN+rVV10", "program": "The DFT code and BoltzTraP2 26.3.1", "known_error": "In our tests on 28 metals, its plasma frequencies missed the measured ones by 13% in the median and were mostly too high, most of all in the magnets Fe and FeSn, at 1.7 and 2.6 times the measured."}, "notes": ["BoltzTraP2 interpolated the bands from 456 irreducible k-points. The sums over the Fermi surface are at 300 K, without spin–orbit coupling. The plasma frequency is Drude's, unscreened. All electrons are taken to have one mean free path λ, which isn't calculated. Correlations that make electrons heavier are left out."], "values": {"plasma_frequency_eV": 3.75, "rms_fermi_velocity_1e5_m_per_s": 6.04, "resistivity_times_mean_free_path_1e-16_ohm_m2": 24.3, "lowest_plasma_frequency_eV": 2.44, "highest_plasma_frequency_eV": 5.04, "resistivity_times_mean_free_path_along_best_axis_1e-16_ohm_m2": 13.7, "resistivity_times_mean_free_path_along_worst_axis_1e-16_ohm_m2": 43.4}, "structure": {"cell": {"a": 5.861, "b": 14.086, "c": 4.849}, "sites": [["Ba", "2a", 0, 0, 0], ["Te", "2c", 0.5, 0, 0.5], ["Te", "4i", 0, 0.3553, 0], ["Te", "4j", 0, 0.2228, 0.5]], "relaxed_in": "r²SCAN+rVV10", "starting_structure": "a calculated one from the Alexandria database"}, "ground_state": {"method": "r²SCAN+rVV10", "program": "dft", "energy_above_hull_meV_per_atom": 112, "magnetic_order": "none"}, "notes_on_the_results": {"notes": ["The plasma frequency is 5.04 eV along c, 3.30 along a and 2.44 along b, with a root mean square of 3.75. On their own k-mesh, these sums have 0.49 states per eV and atom at the Fermi level.", "The resistivity times λ is 13.7 × 10⁻¹⁶ Ω m² along c, 37.0 along a and 43.4 along b, with a harmonic mean of 24.3."]}, "run_times": {"this_property": ["r²SCAN+rVV10 single point with band energies (6 atoms, 216 k-points, bands at 79 k-points): 31 s on 4 vCPUs (Intel Xeon).", "r²SCAN+rVV10 single point with band energies, 4 runs (6 atoms, 216 k-points): from 5 s (bands at 184 k-points) to 26 s (bands at 320 k-points) on 16 vCPUs, summing to 59 s.", "BoltzTraP2, band interpolation and Boltzmann transport, 3 runs (6 atoms, 3 bands): from 4 s (456 irreducible k-points) to 5 s (184 irreducible k-points) on 4 vCPUs (AMD EPYC), summing to 14 s.", "Together these used 19 vCPU-minutes."]}}